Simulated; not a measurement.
{"formula": "Sr2SnO4", "space_group": "Cmce", "property": "point defect", "of": {"defect": "F on O's site", "site": ["O", "8f", 0, 0.1628, 0.0466]}, "method": {"name": "r²SCAN supercell at one k-point, searched from several starting structures in PBEsol, corrected for its size, and set against HSE06's band edges", "program": "VASP 6.6.1, with our DFT code for the band edges and the permittivity, and pydefect 0.10.1 for the correction", "known_error": "Twenty donors' levels were 0.15 eV from measured ones on average, but the seven deeper than 0.1 eV were 0.4 off and the worst 1.4; formation energies were 0.5 eV off for Schottky and Frenkel pairs, nearly all in halides, and a like calculation of neutral oxygen vacancies was 0.8 eV off."}, "notes": ["Charges from +1 to −1 were calculated, in a supercell of 84 atoms whose images lie 11.6 Å apart. There, at one mean-value k-point, away from Γ, VASP relaxed eleven defect structures with PBEsol, and then, with r²SCAN, the best at each charge that the defect held. A relaxation stops, often at its first step in the second functional, once it is predicted to gain under 4 meV more in the first or 8 meV in the second, and that gain is counted. One that runs out of steps may have up to 50 meV left. The size correction (after Kumagai and Oba) uses a static permittivity of 11 to 28 by axis. Of two sites it is on the one that is lowest at a charge of +1, by 0.62 eV in PBEsol. Its other charges were started only there, and on another site its levels may differ.", "The remaining notes are on the crystal's structure and ground state.", "The gap in r²SCAN is typically 20 to 30% too narrow, by our tests."], "caution": "Some of these results are doubtful; see the notes after them.", "structure": {"cell": {"a": 5.719, "b": 12.534, "c": 5.806}, "sites": [["Sr", "8f", 0, 0.1469, 0.4873], ["Sn", "4a", 0, 0, 0], ["O", "8e", 0.25, 0.4834, 0.25], ["O", "8f", 0, 0.1628, 0.0466]], "relaxed_in": "r²SCAN", "starting_structure": "a calculated one from the Materials Project"}, "values": {"host_band_gap_eV": 4.61, "stable_charges": null, "transition_levels": [{"charges": "+1/0", "above_valence_band_eV": null, "below_conduction_band_eV": null}, {"charges": "0/-1", "above_valence_band_eV": null, "below_conduction_band_eV": null}], "formation_energy_with_fermi_level_at_valence_band_top_eV": {"+1": -2.39, "0": null, "-1": 5.68}, "formation_energy_with_fermi_level_in_mid_gap_eV": -0.09, "growth_for_these_energies": {"favours_the_defect": "most", "chemical_potentials_from_elements_at_0_K_eV": {"F": -4.9, "O": -3.17}, "in_equilibrium_with": ["elemental Sn", "solid SrF₂ from the Materials Project"]}, "unpaired_electrons": {"+1": 0, "0": 1, "-1": 0}}, "ground_state": {"method": "r²SCAN", "program": "our DFT code", "energy_above_hull_meV_per_atom": 0, "magnetic_order": "none"}, "notes_on_the_results": {"notes": ["Aligned by the mean electrostatic potential, HSE06's valence-band top lies 0.77 eV below r²SCAN's, and its conduction-band bottom 0.15 eV above r²SCAN's, whose gap is 3.68 eV with the supercell's settings. These values leave out spin–orbit coupling, which hardly changes the ground state's gap. Unless it is said below, a deep level stays put while those edges move, so its depth changes by that edge's shift.", "The charges' crossing (+1/−1) lies 4.04 eV above the valence-band top.", "At a charge of +1, it has 1 Sn at 2.27 Å and 4 Sr at 2.43 to 3.12 Å, where O had 1 Sn at 2.06 Å and 4 Sr at 2.41 to 2.87 Å. At a charge of −1, it has 4 Sr at 2.36 to 2.58 Å and 3 O at 2.73 to 2.79 Å, where O had 1 Sn at 2.06 Å and 4 Sr at 2.41 to 2.87 Å (of which 1 Sr is now 4.64 Å away and 1 Sn is now 3.35 Å away), and lies 1.9 Å off the site. At a charge of 0 the defect has the localised electron. 37% of its orbital is on one Sn, with 31% in all on four O nearby. The Sn's 5 bonds to O, of 2.01 to 2.03 Å, lengthen by between 0.03 and 0.08 Å, and its bond to F, of 2.27 Å, lengthens by 0.50 Å.", "The following capture's numbers are only for information, and aren't settled, since the energy of one of its two charges isn't. At a charge of 0 the defect can capture a hole from the valence-band top, which frees 4.03 eV. The atoms then move, by 4.7 amu^½ Å in mass-weighted distance, and give 1.70 eV to phonons, so the emission peaks at 2.33 eV. Of that relaxation, 0.36 eV is the correction for the cell's size, mostly for the ions' polarisation beyond it. The motion and its forces are only those within the cell. By the forces that set off that motion, the phonons' mean energy is 51 meV, and so the Huang–Rhys factor is 33. That makes the band 0.70 eV wide at half its height in the cold, and 0.80 eV at 300 K. The two states' parabolas cross 0.80 eV up, which is the classical barrier to capture without light. Any error in HSE06's gap passes into these energies.", "At a charge of 0 the electron is loosely trapped. In our tests such ones came out up to 1.1 eV deeper than in HSE06, so that charge's energy and levels aren't settled.", "These numbers aren't settled, and are only for information. The charges that came out stable are +1, 0 and −1. With the Fermi level at the valence-band top, the formation energy came out at 1.64 eV at a charge of 0. A localised carrier's energy is from an orbital of the distorted cell without it, and moves with its band edge from r²SCAN to HSE06. Counted from the valence-band top, the runs put the level (+1/0) at 4.04 eV and the level (0/−1) at 4.04 eV.", "F₂ and O₂ are taken as no richer than at 1000 K and 1 bar, and all else is at 0 K. With the Fermi level less than 2.39 eV above the valence-band top its energy is below zero, so it would form until it had pushed the Fermi level back.", "Only the nearest neighbours are listed, so longer bonds may be left out. HSE06 often makes so wide a gap too narrow, by a few tenths of an eV or, in the widest, by over 2 eV, so levels may lie further from one edge or both than is given, and one just inside the true gap may be missed. The edges' error also passes into the formation energies of charged states, and of those with a shallow or localised carrier.", "Another form of this crystal is 1 meV per atom lower, so this one may be unstable to a distortion that this supercell can't hold."]}, "run_times": {"this_property": ["Our DFT code, r²SCAN single point (14 atoms, 48 k-points): 7 s on 4 vCPUs (AMD EPYC).", "Our DFT code, HSE06 single point with band energies (14 atoms, 36 k-points, bands at 1 k-point): 25 s on 16 vCPUs (AMD EPYC).", "Our DFT code, r²SCAN single point with band energies (14 atoms, 90 k-points, bands at 4 k-points): 12 s on 4 vCPUs (AMD EPYC).", "Our DFT code, r²SCAN DFPT Γ-point phonons, permittivity and Born charges with their ground state (14 atoms, 48 k-points, further k-points of its own for the field's response): 28 s on 16 vCPUs (AMD EPYC).", "pydefect, finite-size charge corrections, 13 runs: 1 to 3 s each on 4 vCPUs (AMD EPYC), summing to 31 s.", "Its runs, timed or not, include those on the perfect crystal, and any on an element, but not those behind its hull of competing phases."]}}